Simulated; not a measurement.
{"formula": "C14H12BrNO", "space_group": "P-1", "property": "refractive index and optical absorption", "method": {"name": "r²SCAN+rVV10 by independent particles, moved to HSE06's gap, without excitons, local fields, phonons or spin–orbit coupling", "program": "dft", "known_error": "In our tests on three crystals of molecules or rare-gas atoms the refractive index was 6 to 9% too high, partly because their relaxed cells are denser than the measured ones."}, "notes": ["Local fields, which are strong in a molecule or a molecular ion, would lower the index most along its bonds, and can halve the birefringence, though they hardly changed a carbonate's.", "The onsets rest on HSE06's gap, which is too narrow in such crystals, and leave out excitons, which lower a real edge and so take back much of that error, or reverse it. In our two tests, that gap lay 0.3 and 0.4 eV above the measured edge of absorption.", "Coordinates of k are in the reciprocal axes of the conventional cell.", "The remaining notes are on the crystal's structure and ground state.", "In a crystal of molecules, the gap in r²SCAN+rVV10 was typically 35 to 45% narrower than by G₀W₀ in our tests."], "structure": {"cell": {"a": 5.601, "b": 7.244, "c": 14.146, "alpha": 99.37, "beta": 91.84, "gamma": 95.56}, "sites": [["C", "2i", 0.0021, 0.266, 0.0785], ["C", "2i", 0.0292, 0.7936, 0.3028], ["C", "2i", 0.0302, 0.7164, 0.7493], ["C", "2i", 0.0549, 0.2581, 0.9061], ["C", "2i", 0.0764, 0.8104, 0.4008], ["C", "2i", 0.101, 0.3171, 0.1731], ["C", "2i", 0.0999, 0.2511, 0.5409], ["C", "2i", 0.1963, 0.2848, 0.7379], ["C", "2i", 0.2357, 0.8195, 0.9351], ["C", "2i", 0.2533, 0.3099, 0.8422], ["C", "2i", 0.2636, 0.8032, 0.7647], ["C", "2i", 0.3248, 0.3283, 0.581], ["C", "2i", 0.3664, 0.855, 0.8568], ["C", "2i", 0.3727, 0.3443, 0.6788], ["H", "2i", -0.002, 0.1067, 0.8843], ["H", "2i", 0.0486, 0.3277, 0.3226], ["H", "2i", 0.1015, 0.6681, 0.1083], ["H", "2i", 0.0607, 0.2365, 0.4644], ["H", "2i", 0.169, 0.842, 0.2588], ["H", "2i", 0.2509, 0.8717, 0.4323], ["H", "2i", 0.2827, 0.3858, 0.1841], ["H", "2i", 0.306, 0.3692, 0.0179], ["H", "2i", 0.321, 0.8562, 1.0064], ["H", "2i", 0.4632, 0.375, 0.5359], ["H", "2i", 0.4526, 0.5968, 0.2894], ["H", "2i", 0.4506, 0.0795, 0.132], ["O", "2i", 0.4538, 0.3717, 0.8772], ["N", "2i", 0.139, 0.3009, 0.0042], ["Br", "2i", 0.4435, 0.8462, 0.657]], "relaxed_in": "r²SCAN+rVV10", "starting_structure": "a measured one from the Crystallography Open Database"}, "values": {"refractive_index_at_long_wavelengths": 1.85, "electronic_permittivity": 3.43, "refractive_index_at_589_nm": 1.92, "refractive_index_at_589_nm_by_polarisation": {"at 22° from b": 1.58, "at 34° from a": 1.99, "at 19° from c": 2.15}, "birefringence_at_long_wavelengths": 0.492, "birefringence_at_589_nm": 0.57, "abbe_number": 13, "onset_of_direct_absorption_at_1_per_μm_eV": 2.8, "onset_above_band_gap_eV": 0.01, "onset_of_direct_absorption_at_10_per_μm_eV": 4.11, "direct_absorption_at_589_nm_per_μm": 0, "efficiency_of_an_ideal_solar_cell_0.5_μm_thick_by_direct_absorption_percent": 5.1}, "ground_state": {"method": "r²SCAN+rVV10", "program": "dft", "energy_above_hull_meV_per_atom": 232, "magnetic_order": "none"}, "notes_on_the_results": {"notes": ["Every transition is moved up by 0.79 eV, which makes the least direct gap 2.80 eV, as in HSE06. That is also its band gap, to within 0.02 eV.", "The transition across r²SCAN+rVV10's least direct gap, at the zone-boundary point k = (0.5, −0.5, 0.5), is forbidden or nearly so: its Kane energy 2|p|²/m is under 0.01 eV. The first transition at that point whose mean Kane energy is 1 eV or more lies 1.96 eV higher.", "Some polarisation reaches 1 per μm at 2.80 eV, and at 2.99 eV all of them do, a spread of 0.19 eV. The first polarisation lies at 38° from b and the last at 43° from a, 84° apart.", "Up to 10 eV, the mean ε₂, smoothed by 0.1 eV, has peaks of 0.46 at 3.0 eV, 4.7 at 5.1 eV, 3.1 at 6.5 eV and 2.0 at 9.3 eV.", "Sunlight (AM1.5G) offers 3.2 mA/cm² above the band gap of 2.79 eV, of which a film 500 nm thick on a mirror, with no reflection at its front, absorbs 2.2. With only the radiative loss of a perfect absorber with that gap, a film's efficiency would be 5.1%.", "The remaining notes are on the crystal's structure and ground state.", "Its volume ends 7% smaller than in the measured structure from which it began. The calculation leaves out thermal and zero-point expansion."]}, "run_times": {"this_property": ["HSE06 single point with band energies (58 atoms, 24 k-points, bands at 4 k-points): 31 s on 32 vCPUs (Intel Xeon).", "r²SCAN+rVV10 single point with independent-particle optics (58 atoms, 30 k-points, 224 bands, k·p interpolation between the k-points): 40 s on 16 vCPUs (AMD EPYC).", "r²SCAN+rVV10 single point with independent-particle optics (58 atoms, 30 k-points, 1 k-point for the optics, 75 empty bands): 28 s on 16 vCPUs (AMD EPYC).", "Together these used 35 vCPU-minutes."]}}